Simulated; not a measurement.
{"formula": "Sr2Cu2TeSF2", "space_group": "P4mm", "property": "elastic stiffness", "method": {"name": "r²SCAN, from the stresses under strains of about 1% with the atoms relaxed, at 0 K", "program": "dft", "known_error": "In our tests of r²SCAN on semiconductors and insulators without moments, the bulk modulus was typically 6% from the measured one (167 crystals), and the shear modulus 4%, mostly too high (57)."}, "notes": ["The constants are the independent ones, in Voigt's notation, with x along a and y in the plane of a and b.", "The first three moduli are a polycrystal's, as Hill's means of Reuss's and Voigt's bounds, and they give the sound speeds and the Debye temperature. The hydrostatic bulk modulus is a single crystal's, in the limit of zero pressure. The minimum conductivity is Cahill's estimate of what vibrations alone would carry in the same solid fully disordered, at high temperature, and isn't the crystal's.", "An elastically stable crystal can still have unstable vibrations.", "The values leave out spin–orbit coupling.", "The remaining notes are on the crystal's structure and ground state.", "r²SCAN puts Cu's and Ag's filled d levels too high, so such a compound's gap is typically 0.6 to 1.1 eV too narrow, and can close.", "With spin–orbit coupling a gap in r²SCAN is usually too narrow, so it needn't be nearer the real one than the gap without."], "structure": {"cell": {"a": 4.077, "c": 9.024}, "sites": [["Sr", "1a", 0, 0, 0], ["Sr", "1b", 0.5, 0.5, 0.3121], ["Cu", "2c", 0.5, 0, 0.6976], ["Te", "1a", 0, 0, 0.5072], ["S", "1b", 0.5, 0.5, 0.8406], ["F", "2c", 0.5, 0, 0.1573]], "relaxed_in": "r²SCAN", "starting_structure": "a calculated one from the Open Quantum Materials Database"}, "values": {"bulk_modulus_GPa": 64.7, "shear_modulus_GPa": 27.8, "young_modulus_GPa": 72.9, "poisson_ratio": 0.31, "elastically_stable": true, "elastic_constants_GPa": {"C11": 129, "C12": 26.3, "C13": 47.8, "C33": 84.9, "C44": 26.4, "C66": 20.1}, "density_g_per_cm3": 5.54, "hydrostatic_bulk_modulus_GPa": 64.3, "bulk_modulus_bounds_GPa": [64.3, 65.2], "shear_modulus_bounds_GPa": [26.3, 29.3], "universal_anisotropy_index": 0.59, "bulk_over_shear_modulus": 2.33, "young_moduli_along_x_y_z_GPa": [102, 102, 55.5], "linear_compressibilities_along_x_y_z_per_TPa": [4.31, 4.31, 6.92], "longitudinal_sound_speed_km_per_s": 4.29, "transverse_sound_speed_km_per_s": 2.24, "mean_sound_speed_km_per_s": 2.51, "debye_temperature_K": 281, "minimum_lattice_thermal_conductivity_W_per_m_K": 0.69}, "ground_state": {"method": "r²SCAN", "program": "dft", "energy_above_hull_meV_per_atom": 39, "magnetic_order": "none"}, "run_times": {"this_property": ["r²SCAN relaxation in a fixed cell for the elastic constants, 2 runs (8 atoms, 128 k-points, 6 steps): 14 to 20 s each on 16 vCPUs (AMD EPYC).", "r²SCAN relaxation in a fixed cell for the elastic constants, 3 runs (8 atoms, 128 k-points): from 8 s (1 step) to 24 s (4 steps) on 4 vCPUs (AMD EPYC), summing to 52 s.", "Together these used 13 vCPU-minutes."]}}